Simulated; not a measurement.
{"formula": "Tl2Sr2US6", "space_group": "C2/m", "property": "effective masses", "method": {"name": "r²SCAN+rVV10 without spin–orbit coupling or phonons, as the bare bands' conductivity masses, averaged over each edge's carriers at 300 K", "program": "The DFT code and BoltzTraP2 26.3.1"}, "notes": ["A carrier's mass is the harmonic mean over directions.", "The distance to the next band is the least at one k-point, among the states within 0.1 eV of the edge.", "A density-of-states mass gives the effective density of states at 300 K, and can lie under the conductivity mass where a band isn't parabolic.", "Values are capped at 50 mₑ. A heavier mass is only rough, and the interpolation's noise can make it far too light.", "In reality an actinide's 5f bands are much changed by spin–orbit coupling and by correlation, which are left out, so the figures for any edge that is made of them are only a rough guide.", "Coordinates of k are in the reciprocal axes of the conventional cell.", "The remaining notes are on the crystal's structure and ground state.", "The gap in r²SCAN+rVV10 is typically 20 to 30% too narrow, by our tests.", "With spin–orbit coupling a gap in r²SCAN+rVV10 is usually too narrow, so it needn't be nearer the real one than the gap without."], "caution": "Some of these results are doubtful; see the notes after them.", "structure": {"cell": {"a": 7.302, "b": 12.4, "c": 7.571, "beta": 108.97}, "sites": [["Tl", "4g", 0, 0.1719, 0], ["Sr", "4h", 0, 0.3353, 0.5], ["U", "2c", 0, 0, 0.5], ["S", "4i", 0.2147, 0, 0.2876], ["S", "8j", 0.2143, 0.1463, 0.7032]], "relaxed_in": "r²SCAN+rVV10", "starting_structure": "a calculated one from the Alexandria database"}, "values": {"electron_mass_mₑ": "over 50", "electron_masses_by_direction_mₑ": {"along b": "over 50", "at 7° from a": "over 50", "at 7° from the normal to the ab plane": "over 50"}, "electron_density_of_states_mass_mₑ": 25, "effective_density_of_conduction_states_at_300_K_per_cm3": 3.1e+21, "conduction_bottom_at": "zone-boundary point k = (0, 1, 0.5)", "distance_to_the_next_conduction_band_eV": 0.22, "hole_mass_mₑ": 1.3, "hole_masses_by_direction_mₑ": {"at 3° from c": 0.72, "along b": 1.5, "at 3° from the normal to the bc plane": 3.2}, "hole_density_of_states_mass_mₑ": 4.6, "effective_density_of_valence_states_at_300_K_per_cm3": 2.4e+20, "valence_top_at": "near k = (0.19, 1, −0.08)", "distance_to_the_next_valence_band_eV": 0.11}, "ground_state": {"method": "r²SCAN+rVV10", "program": "dft", "energy_above_hull_meV_per_atom": 61, "magnetic_order": "none"}, "notes_on_the_results": {"notes": ["Electrons, whose edge lies at the zone-boundary point k = (0, 1, 0.5): 130 mₑ along b, 270 at 7° from a and 770 at 7° from the normal to the ab plane, with a harmonic mean of 240. Their density-of-states mass, with all bands and valleys, is 24.6 mₑ. At the edge's own wavevector, the next band lies 0.39 eV higher. Among the states within 0.1 eV of the edge, that vertical distance falls to about 0.22 eV.", "HSE06 puts the valence top at zone-boundary point k = (0.5, 0.5, 0), so the holes' masses may differ from these.", "The gap of these bands, 1.20 eV, is well under HSE06's with spin–orbit coupling, 2.03, so their edges may be other states than the real ones, or have other shapes."], "on_the_method": {"known_error": "We have no test on bands as narrow as its electrons', whose masses depend strongly on the functional, and whose real carriers often hop as small polarons."}}, "run_times": {"this_property": ["r²SCAN+rVV10 single point with band energies, 6 runs (11 atoms, 30 k-points): from 7 s (bands at 35 k-points) to 38 s (bands at 320 k-points) on 16 vCPUs (Intel Xeon), summing to 2.1 min.", "r²SCAN+rVV10 single point with band energies (11 atoms, 30 k-points, bands at 1 k-point): 16 s on 4 vCPUs (Intel Xeon).", "BoltzTraP2, band interpolation and Boltzmann transport (11 atoms, 7 bands, 597 irreducible k-points): 25 s on 4 vCPUs (Intel Xeon).", "Together these used 37 vCPU-minutes."]}}